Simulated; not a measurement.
{"formula": "ScZr2GaC", "space_group": "P4/mmm", "property": "electric field gradients and quadrupole couplings", "method": {"name": "r²SCAN", "program": "dft", "known_error": "In our tests on 74 crystals, 83 quadrupole couplings of various elements lay typically 10% from the measured ones, and within 25% four times in five, though small ones can be far off."}, "notes": ["The gradients are for atoms at rest. Vzz is the tensor's principal value of largest size. A coupling is the size of eQVzz/h, for the isotope's tabulated quadrupole moment Q (Stone, IAEA, INDC(NDS)-0833, 2021)."], "caution": "Some of these results are doubtful; see the notes after them.", "structure": {"cell": {"a": 4.507, "c": 4.429}, "sites": [["Sc", "1a", 0, 0, 0], ["Zr", "2e", 0, 0.5, 0.5], ["Ga", "1c", 0.5, 0.5, 0], ["C", "1b", 0, 0, 0.5]], "relaxed_in": "r²SCAN", "starting_structure": "a calculated one from the Alexandria database"}, "values": {"sites": {"Sc": {"Vzz_1e21_V_per_m2": -10.8, "asymmetry": 0.0, "isotope": "45Sc", "quadrupole_coupling_size_MHz": 57.6, "highest_NQR_line_MHz": 12.3}, "Zr": {"Vzz_1e21_V_per_m2": -26.5, "asymmetry": 0.18, "isotope": "91Zr", "quadrupole_coupling_size_MHz": 113, "highest_NQR_line_MHz": 33.7}, "Ga": {"Vzz_1e21_V_per_m2": -0.46, "asymmetry": 0.0, "Vzz_axis": "along c", "isotope": "69Ga", "quadrupole_coupling_size_MHz": 1.89, "highest_NQR_line_MHz": 0.946}, "C": {"Vzz_1e21_V_per_m2": 0.52, "asymmetry": 0.0}}}, "ground_state": {"method": "r²SCAN", "program": "dft", "energy_above_hull_meV_per_atom": 97, "magnetic_order": "none"}, "notes_on_the_results": {"notes": ["By Löwdin's projections, Ga's p orbital along the axis of Vzz holds 0.91 electrons, and the two across it 0.93 each on average. These counts move charge from anions to cations, so they compare only between sites with like neighbours, and to about 0.03 electron. In our tests an imbalance of under 0.2 electron followed the gradient poorly.", "At Sc, Zr and C, a coarser mesh of k-points may change the gradient by up to a quarter, or by 0.04 × 10²¹ V/m² where it is small."]}, "run_times": {"this_property": ["r²SCAN single point with electric field gradients, 2 runs (5 atoms): 28 s (2,016 k-points) and 48 s (4,212 k-points) on 4 vCPUs (Intel Xeon).", "r²SCAN single point (5 atoms, 972 k-points): 16 s on 4 vCPUs (Intel Xeon).", "Together these used 6.1 vCPU-minutes."]}}